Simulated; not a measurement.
{"formula": "Sr2CaUAs4", "space_group": "P2/m", "property": "Bader charges", "method": {"name": "r²SCAN+rVV10, with Bader's analysis of the density", "program": "our DFT code", "known_error": "In our tests on over 100 crystals, our DFT code's and VASP's mean charges of an element differed by 0.01 e in the median, and by about 0.3 e at most, in perchlorates, where our DFT code's match a calculation with all the electrons."}, "notes": ["A Bader charge is not an oxidation state: in a salt it's usually smaller, and in an alloy it also counts how the atoms share the space.", "Our own script averages the atoms' charges, and gives any maximum of the density on a bond between two like atoms of a non-metal or metalloid to those atoms.", "Electrons between the atoms, as in an electride, count as an atom's unless the density has a maximum there.", "The values leave out spin–orbit coupling.", "The remaining notes are on the crystal's structure and ground state.", "A partly filled 5f shell has several states in r²SCAN, and a calculation can end in one that is up to 0.1 eV per atom above the lowest, with another gap and another ranking of the magnetic orders. In our tests, r²SCAN's volumes for metals with moments on uranium ran from 4% too small to 7% too large.", "DFT can miss strong correlation in the 5f bands of uranium, so the real states at the Fermi level may be quite different.", "r²SCAN+rVV10 can give a metal moments that are too large, or that the real one lacks, and can choose the wrong order."], "caution": "The crystal's structure or ground state is in some doubt; see the notes after the results.", "values": {"mean_charges_e": {"Sr": 1.42, "Ca": 1.42, "U": 1.73, "As": -1.5}, "mean_basin_volumes_Å3": {"Sr": 19.9, "Ca": 14.1, "U": 20.9, "As": 36.4}}, "structure": {"cell": {"a": 7.292, "b": 4.318, "c": 7.428, "beta": 109.48}, "sites": [["Sr", "1a", 0, 0, 0], ["Sr", "1e", 0.5, 0.5, 0], ["Ca", "1f", 0, 0.5, 0.5], ["U", "1g", 0.5, 0, 0.5], ["As", "2m", 0.2646, 0, 0.7187], ["As", "2n", 0.2791, 0.5, 0.2868]], "relaxed_in": "r²SCAN+rVV10", "starting_structure": "a calculated one from the Alexandria database"}, "ground_state": {"method": "r²SCAN+rVV10", "program": "our DFT code", "energy_above_hull_meV_per_atom": 91, "magnetic_order": "antiferromagnetic"}, "notes_on_the_results": {"notes": ["The remaining notes are on the crystal's structure and ground state.", "The ground state's moments on uranium are the spins alone, without the orbital moments that spin–orbit coupling brings. The real moments on uranium, and their order, may be quite different, and in many such metals they vanish.", "Spin–orbit coupling takes the ground state's largest spin moment from 0.79 to 0.42 μB."]}, "run_times": {"this_property": ["Our DFT code, r²SCAN+rVV10 single point with Bader charges (16 atoms, 216 k-points, spin-polarised): 6.1 min on 16 vCPUs (Intel Xeon)."]}}